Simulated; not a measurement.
{"formula": "Na8CeSi6O18", "space_group": "R-3m", "property": "Seebeck coefficient against doping and temperature", "of": {"carriers": "holes"}, "method": {"name": "Boltzmann equation at a constant relaxation time, on HSE06's bands with spin–orbit coupling, as our own script fitted them to its levels and r²SCAN's", "program": "The DFT code and BoltzTraP2 26.3.1", "known_error": "In our only tests with gaps over 1 eV in r²SCAN, on three oxides and TiCoSb, whose gaps reach 2.2 eV, it fell short of all 14 measured coefficients, typically by a third."}, "notes": ["BoltzTraP2 interpolated the bands from 24 k-points that symmetry leaves distinct, and misses further points near the edges by about 4 meV.", "Each mass is that of one parabolic band with as many holes and the same conductivity or Seebeck coefficient.", "The values without an axis are for grains of all orientations side by side.", "While one sign of carrier conducts, the coefficient depends on how the relaxation time changes with energy, and not on its length. The second set of values has scattering in proportion to the density of states, which in doped crystals missed measurements by more, nearly always falling short, and sometimes had the wrong sign.", "Doping only moves the Fermi level in the static crystal's bands, which is crude at 10²¹ per cm³. Phonon drag and polarons are left out, and whether the crystal can be so doped or so heated isn't calculated.", "The remaining notes are on the crystal's structure and ground state.", "The gap in r²SCAN is typically 20 to 30% too narrow, by our tests."], "caution": "Some of these results are doubtful; see the notes after them.", "values": {"net_doping_per_cm3": [1e+18, 1e+19, 1e+20, 1e+21], "seebeck_coefficient_microvolt_per_K": {"300 K": [744, 546, 348, 155], "600 K": [817, 619, 421, 225], "900 K": [854, 655, 457, 259]}, "seebeck_coefficient_with_scattering_by_density_of_states_microvolt_per_K": {"300 K": [684, 486, 291, 112], "600 K": [785, 587, 389, 199], "900 K": [848, 649, 451, 258]}, "seebeck_coefficient_by_axis_microvolt_per_K": {"a": {"300 K": [755, 556, 358, 165], "600 K": [824, 625, 427, 230], "900 K": [858, 659, 461, 263]}, "c": {"300 K": [722, 523, 325, 130], "600 K": [800, 601, 403, 208], "900 K": [841, 642, 444, 248]}}, "conductivity_over_relaxation_time_1e18_per_ohm_m_s": {"300 K": [0.0033, 0.033, 0.32, 2.8], "600 K": [0.002, 0.02, 0.19, 1.8], "900 K": [0.0014, 0.014, 0.14, 1.4]}, "conductivity_over_relaxation_time_by_axis_1e18_per_ohm_m_s": {"a": {"300 K": [0.0034, 0.034, 0.34, 3.0], "600 K": [0.0022, 0.022, 0.22, 2.0], "900 K": [0.0016, 0.016, 0.16, 1.6]}, "c": {"300 K": [0.0031, 0.03, 0.3, 2.3], "600 K": [0.0015, 0.015, 0.15, 1.3], "900 K": [0.001, 0.011, 0.1, 0.97]}}, "fermi_level_below_the_valence_band_top_eV": {"300 K": [-0.17, -0.11, -0.05, 0.02], "600 K": [-0.4, -0.28, -0.16, -0.03], "900 K": [-0.64, -0.46, -0.28, -0.1]}, "conductivity_mass_in_electron_masses": {"300 K": [8.6, 8.6, 8.7, 10], "600 K": [14, 14, 14, 16], "900 K": [20, 20, 20, 21]}, "seebeck_mass_in_electron_masses": {"300 K": [7.0, 7.0, 6.9, 6.4], "600 K": [6.1, 6.1, 6.1, 5.9], "900 K": [5.4, 5.4, 5.4, 5.3]}, "highest_power_factor_over_relaxation_time_1e10_W_per_m_K2_s": {"300 K": 6.9, "600 K": 9.1, "900 K": 9.1}, "doping_at_that_power_factor_per_cm3": {"300 K": 7e+20, "600 K": 1e+21, "900 K": 1e+21}, "seebeck_coefficient_at_that_power_factor_microvolt_per_K": {"300 K": 186, "600 K": 225, "900 K": 259}, "gap_of_these_bands_eV": 3.84}, "structure": {"cell": {"a": 10.471, "c": 13.319}, "sites": [["Na", "6c", 0, 0, 0.2512], ["Na", "9d", 0.5, 0, 0.5], ["Na", "9e", 0.5, 0, 0], ["Ce", "3a", 0, 0, 0], ["Si", "18h", 0.1497, 0.8503, 0.5666], ["O", "18g", 0.2511, 0, 0.5], ["O", "18h", 0.0943, 0.9057, 0.1075], ["O", "18h", 0.1141, 0.8859, 0.675]], "relaxed_in": "r²SCAN", "starting_structure": "a measured one from the Crystallography Open Database"}, "ground_state": {"method": "r²SCAN", "program": "dft", "energy_above_hull_meV_per_atom": 12, "magnetic_order": "none"}, "notes_on_the_results": {"notes": ["The holes are so heavy that they may hop rather than move in bands, which the calculation assumes.", "The bands are r²SCAN's, corrected by a fit to HSE06's own levels at 24 k-points. Near the edges the fit misses a point that is left out of it by about 5 meV, on average.", "The bands have a gap of 3.84 eV, against a gap of 2.17 eV in r²SCAN with spin–orbit coupling. HSE06 places f bands only roughly, so these results would be unreliable if the narrow f bands of Ce lay near a band edge, which this calculation doesn't tell.", "Within 0.3 eV of their top, the valence bands have maxima at Γ (one valley), at Γ (one valley, 0.03 eV lower), at the zone-boundary point k = (0, 0, 1.5) (one valley, 0.17 eV lower) and at the zone-boundary point k = (0, 0, 1.5) (one valley, 0.24 eV lower). Here k is in the reciprocal axes of the conventional cell. Valleys with a barrier of under 15 meV between them count as one.", "The highest power factor is sought among the dopings of 10¹⁷ to 10²¹ per cm³ that give the coefficient the carriers' own sign, and leave the Fermi level within 0.5 eV of the gap. At 600 and 900 K it is still rising at one of those limits."]}, "run_times": {"this_property": ["r²SCAN+SOC single point with band energies, 3 runs (33 atoms, 3×3×3 k-mesh): from 9 s (bands at 6 k-points) to 61 s (bands at 40 k-points) on 16 vCPUs, summing to 98 s.", "Gaussian-process model of a hybrid's correction to the bands, 3 runs: 1 to 2 s each on 4 vCPUs (AMD EPYC), summing to 4 s.", "HSE06+SOC single point with band energies, 3 runs (33 atoms, 3×3×3 k-mesh, bands at 6 k-points, light settings): 16 to 20 min each on 16 vCPUs (Intel Xeon), summing to 56 min.", "BoltzTraP2, band interpolation and Boltzmann transport (33 atoms, 23 bands, 24 irreducible k-points): 6 s on 4 vCPUs (AMD EPYC).", "BoltzTraP2, band interpolation and search for valleys (33 atoms, 23 bands, 24 irreducible k-points): 2 s on 4 vCPUs (AMD EPYC).", "Together these used 15 vCPU-hours."]}}